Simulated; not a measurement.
{"formula": "Y2Pd2Sn", "space_group": "Cmmm", "property": "Bader charges", "method": {"name": "r²SCAN, with Bader's analysis of the density", "program": "our DFT code", "known_error": "In our tests on over 100 crystals, our DFT code's and VASP's mean charges of an element differed by 0.01 e in the median, and by about 0.3 e at most, in perchlorates, where our DFT code's match a calculation with all the electrons."}, "notes": ["A Bader charge is not an oxidation state: in a salt it's usually smaller, and in an alloy it also counts how the atoms share the space.", "Our own script averages the atoms' charges, and gives any maximum of the density on a bond between two like atoms of a non-metal or metalloid to those atoms.", "Electrons between the atoms, as in an electride, count as an atom's unless the density has a maximum there.", "The values leave out spin–orbit coupling."], "caution": "The crystal's structure or ground state is in some doubt; see the notes after the results.", "values": {"mean_charges_e": {"Y": 1.69, "Pd": -1.2, "Sn": -0.98}, "mean_basin_volumes_Å3": {"Y": 15.9, "Pd": 23.4, "Sn": 32.6}}, "structure": {"cell": {"a": 4.269, "b": 14.526, "c": 3.592}, "sites": [["Y", "4i", 0, 0.1314, 0], ["Pd", "4j", 0, 0.3093, 0.5], ["Sn", "2c", 0.5, 0, 0.5]], "relaxed_in": "r²SCAN", "starting_structure": "a calculated one from the Alexandria database"}, "ground_state": {"method": "r²SCAN", "program": "our DFT code", "energy_above_hull_meV_per_atom": 17, "magnetic_order": "none"}, "notes_on_the_results": {"notes": ["The remaining notes are on the crystal's structure and ground state.", "The crystal lies 17 meV per atom above another structure of this formula, one built by analogy with a form of Ce₂Pd₂Sn, in space group P4/mbm."]}, "run_times": {"this_property": ["Our DFT code, r²SCAN single point with Bader charges (5 atoms, 768 k-points): 17 s on 4 vCPUs (AMD EPYC)."]}}